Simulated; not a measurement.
{"formula": "NbMoCo", "space_group": "Fddd", "property": "orbital make-up of the electronic states", "method": {"name": "r²SCAN, with Löwdin's projections of the states", "program": "our DFT code", "known_error": "In our tests on 61 crystals, our DFT code and VASP agreed within 0.05 eV on a centre and 1 point on a share nine times in ten, but another choice of orbitals often changes a share by 10 to 60% of itself, and typically moves a centre by 0.1 eV, or by 0.3 for an early metal's d and 0.7 for a metal's p."}, "notes": ["Our DFT code projects the states on free atoms' orbitals, made orthogonal by Löwdin's method, and our own script averages over energy, so counts and shares are approximate.", "A shell's centre is the mean energy of the middle 80% of its filled states, over all its element's atoms, and its marks are the means around their 10% and 90% points. Its count includes its share of the bonds, so a formally empty shell has one too.", "Energies are from the Fermi level, and states are counted down to −12 eV, or −17 for Nb 4d and Mo 4d. A shell may have gaps between its marks, so its centre is a mean and needn't be a level. Weight in a distant band can pull a mark far out, and the centre too.", "Densities of states are of both spins, and are converged to about 5%, except beside narrow peaks and in dips. Those at the Fermi level are averaged over about 0.1 eV, so beside a steep edge they take in its tail.", "The rest of the states lies in shells that aren't named, such as most elements' outer s, or in no orbital, as between the atoms. Most metals' empty p shells aren't projected on, so their neighbours' counts and shares take in part of that weight.", "The remaining notes are on the crystal's structure and ground state.", "r²SCAN puts the magnetic metals Cr, Fe and Co too low in energy beside many of their compounds, so one that has been made can seem unstable, most of all where that element is among its competing phases."], "structure": {"origin_choice": 2, "cell": {"a": 4.866, "b": 8.4, "c": 17.154}, "sites": [["Nb", "16g", 0.125, 0.125, 0.0451], ["Mo", "16f", 0.125, 0.4527, 0.125], ["Co", "16g", 0.125, 0.125, 0.5017]], "relaxed_in": "r²SCAN", "starting_structure": "a calculated one from the Alexandria database"}, "values": {"filled_shells": {"Nb 4d": {"electrons_per_atom": 4.3, "centre_eV": -2.39, "lower_mark_eV": -4.4, "upper_mark_eV": -0.5}, "Mo 4d": {"electrons_per_atom": 5.2, "centre_eV": -2.41, "lower_mark_eV": -4.4, "upper_mark_eV": -0.5}, "Co 3d": {"electrons_per_atom": 7.8, "centre_eV": -2.31, "lower_mark_eV": -3.9, "upper_mark_eV": -0.8}}, "states_at_the_fermi_level_per_eV_per_atom": 1.11, "mean_states_per_eV_per_atom_in_ranges_from_the_fermi_level": {"−1.5 to 0 eV": 1.24, "−0.3 to 0 eV": 0.95, "0 to 0.3 eV": 1.03, "0 to 1.5 eV": 0.93}, "shares_at_the_fermi_level_percent": {"Nb 4d": 33, "Mo 4d": 28, "Co 3d": 26, "the rest": 13}, "states_at_the_fermi_level_per_eV_per_atom_of_its_element": {"Nb 4d": 1.11, "Mo 4d": 0.93, "Co 3d": 0.85}}, "ground_state": {"method": "r²SCAN", "program": "our DFT code", "energy_above_hull_meV_per_atom": 132, "magnetic_order": "none"}, "notes_on_the_results": {"notes": ["Within 1.5 eV of the Fermi level the density of states, per eV and atom and averaged over about 0.1 eV, is highest (1.70) at −1.05 eV. Within 1.5 eV of the Fermi level it is lowest (0.73) at +0.50 eV."]}, "run_times": {"this_property": ["Our DFT code, r²SCAN single point with density of states (12 atoms, 9×9×9 k-mesh, 16×16×16 k-mesh for the density of states): 54 s on 16 vCPUs (AMD EPYC)."]}}